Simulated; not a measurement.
{"formula": "Cr3Ni12Cu", "space_group": "P4/mmm", "property": "relaxed structure and formation energy", "method": {"name": "r²SCAN", "program": "dft", "known_error": "On magnetic metals in our tests, it missed measured formation enthalpies by 0.08 eV per atom and volumes by 2% on average. Its competing phases and elements may have used any of our builds. Put on one zero, their energies agreed within 0.13 meV per atom in nine of ten, but about one magnetic run in fifty ended in another state."}, "notes": ["A learned potential took the relaxation's first steps, and DFT finished it. No distortion of lower symmetry was looked for, except any that an order of spins or orbitals brings, so the crystal may be unstable against one.", "The hull is built from a list of measured and predicted phases of these elements, in the same method. Most of those were relaxed by a learned potential and then loosely by DFT, which in a few left the potential's cell as it was.", "In our tests the cohesive energies of 22 transition metals missed by 0.4 eV per atom on average, and a compound carries its elements' errors in proportion.", "The states at the Fermi level are averaged over about 0.1 eV.", "A label such as Cr1 counts that element's sites, in the structure's order.", "The formation energy is relative to antiferromagnetic bcc Cr, ferromagnetic fcc Ni and fcc Cu.", "Our list of phases has no other structure of this formula, so none was compared.", "r²SCAN puts the magnetic metals Cr, Fe and Co too low in energy beside many of their compounds, so one that has been made can seem unstable, most of all where that element is among its competing phases. In our tests, the formation energies of CoSb, Co₂P, Zr₂Co, HfCo₂, FeGe, FeSi and Cr₃Si lay about 0.1 to 0.2 eV per atom above measured ones, but those of Pt's alloys with Cr or Fe (CrPt₃, FePt, FePt₃ and Fe₃Pt) lay about as far below.", "r²SCAN can give a metal moments that are too large, or that the real one lacks, and can choose the wrong order."], "values": {"formation_energy_eV_per_atom": 0.031, "energy_above_hull_meV_per_atom": 31, "cohesive_energy_eV_per_atom": 4.36, "band_gap_eV": 0.0, "states_at_fermi_level_per_eV_per_atom": 1.01, "unenhanced_sommerfeld_coefficient_mJ_per_K2_per_mol_of_atoms": 2.39, "density_g_per_cm3": 8.79, "volume_Å3_per_atom": 10.91, "magnetic_order": "ferrimagnetic", "kind_of_order_is_decided_in_this_method": true, "net_moment_μB_per_formula_unit": 4.52, "dimensions_of_bonding": 3, "is_polar": false, "nearest_neighbours_Å": {"Ni–Cu": 2.48, "Ni–Ni": 2.48, "Cr–Ni": 2.49}, "neighbours": {"Cr1 and Cr2": "12 Ni at 2.49 to 2.50 Å [cuboctahedron]", "Ni1, Ni3 and Ni4": "4 Cr at 2.49 to 2.50 Å and 8 Ni at 2.49 to 2.50 Å [cuboctahedron]", "Ni2": "8 Ni at 2.48 Å and 4 Cu at 2.49 Å [cuboctahedron]", "Ni5": "8 Ni (2 at 2.48 and 6 at 2.49 Å), 2 Cu at 2.48 Å and 2 Cr at 2.49 Å [cuboctahedron]", "Cu": "12 Ni (8 at 2.48 and 4 at 2.49 Å) [cuboctahedron]"}, "shortest_distances_of_other_pairs_Å": {"Cr–Cu": 3.5, "Cr–Cr": 3.52, "Cu–Cu": 3.52}, "lowest_mixture_of_other_formulas": [{"formula": "Ni", "share_of_atoms": 0.75}, {"formula": "Cr", "share_of_atoms": 0.188}, {"formula": "Cu", "share_of_atoms": 0.062}], "energy_above_that_mixture_meV_per_atom": 31}, "structure": {"cell": {"a": 3.518, "c": 14.101}, "sites": [["Cr", "1a", 0, 0, 0], ["Cr", "2g", 0, 0, 0.2517], ["Ni", "1c", 0.5, 0.5, 0], ["Ni", "1d", 0.5, 0.5, 0.5], ["Ni", "2h", 0.5, 0.5, 0.2513], ["Ni", "4i", 0, 0.5, 0.1261], ["Ni", "4i", 0, 0.5, 0.3764], ["Cu", "1b", 0, 0, 0.5]], "relaxed_in": "r²SCAN", "before_relaxation": {"source": "a calculated one from the Alexandria database", "space_group": "P4/mmm", "cell": {"a": 3.542, "c": 14.184}, "sites": [["Cr", "1a", 0, 0, 0], ["Cr", "2g", 0, 0, 0.2527], ["Ni", "1c", 0.5, 0.5, 0], ["Ni", "1d", 0.5, 0.5, 0.5], ["Ni", "2h", 0.5, 0.5, 0.2498], ["Ni", "4i", 0, 0.5, 0.1259], ["Ni", "4i", 0, 0.5, 0.3734], ["Cu", "1b", 0, 0, 0.5]]}}, "run_times": {"relaxation_and_ground_state": ["The learned potential PET-OMat, first guess at the structure, which DFT may not use (16 atoms): 9 s on 4 vCPUs (Intel Xeon).", "r²SCAN single point, 8 runs (16 atoms): from 30 s (196 k-points, light settings) to 1.7 min (196 k-points, spin-polarised, light settings) on 4 vCPUs (Intel Xeon), summing to 9.0 min.", "r²SCAN single point, 13 runs (spin-polarised): from 22 s (32 atoms, 98 k-points, light settings) to 89 s (32 atoms, 675 k-points) on 16 vCPUs, summing to 9.3 min.", "r²SCAN relaxation, 3 runs (spin-polarised): from 27 s (16 atoms, 256 k-points, 5 steps) to 42 s (32 atoms, 128 k-points, 5 steps) on 16 vCPUs, summing to 97 s.", "r²SCAN single point with band energies (16 atoms, 1,350 k-points, bands at 141 k-points, spin-polarised): 92 s on 16 vCPUs (Intel Xeon).", "Together these used 3.9 vCPU-hours."]}}